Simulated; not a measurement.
{"formula": "Cs4U3PuS8", "space_group": "R-3m", "property": "relaxed structure and formation energy", "method": {"name": "r²SCAN+rVV10", "program": "dft", "known_error": "On compounds of Pa to Cm in our tests, with or without rVV10, it missed over 50 measured formation enthalpies by 0.07 to 0.08 eV per atom and 147 volumes by 2.2% on average."}, "notes": ["A learned potential took the relaxation's first steps, and DFT finished it. No distortion of lower symmetry was looked for, except any that an order of spins or orbitals brings, so the crystal may be unstable against one.", "The values with spin–orbit coupling rest on a further run, with no atom moved and the spins started along c. All the others leave it out. With Pa to Cm we haven't tested the coupling's effect on the formation energy against measurement, and it can differ much between functionals and between programs.", "The hull is built from a list of measured and predicted phases of these elements, in the same method. Most of those were relaxed by a learned potential and then loosely by DFT, which in a few left the potential's cell as it was.", "In our tests the cohesive energies of Th to Cm missed by up to 1 eV per atom.", "The density takes Pu's mass number as 244.", "The states at the Fermi level are averaged over about 0.1 eV.", "A label such as Cs1 counts that element's sites, in the structure's order.", "The formation energy is relative to bcc Cs, α-U, distorted δ-Pu (not its usual form, antiferromagnetic in r²SCAN+rVV10, unlike the real metal) and orthorhombic S₈.", "Our list of phases has no other structure of this formula, so none was compared.", "A partly filled 5f shell has several states in r²SCAN, and a calculation can end in one that is up to 0.1 eV per atom above the lowest, with another gap and another ranking of the magnetic orders.", "The moments on uranium and plutonium are the spins alone, without the orbital moment, which opposes the spin and is usually as large or larger. The real moments on uranium and plutonium, and their order, may be quite different, or they may vanish. With five 5f electrons plutonium's real moment is about 1 μB at most, and with six it is zero, so a larger spin here doesn't mean a larger real moment.", "Uranium and plutonium have no stable isotopes, so this crystal is radioactive.", "r²SCAN+rVV10 can give a metal moments that are too large, or that the real one lacks, and can choose the wrong order."], "caution": "Some of these results are doubtful; see the notes after them.", "structure": {"cell": {"a": 8.315, "c": 24.093}, "sites": [["Cs", "3a", 0, 0, 0], ["Cs", "9e", 0.5, 0, 0], ["U", "9d", 0.5, 0, 0.5], ["Pu", "3b", 0, 0, 0.5], ["S", "6c", 0, 0, 0.2285], ["S", "18h", 0.1654, 0.8346, 0.1049]], "relaxed_in": "r²SCAN+rVV10", "before_relaxation": {"source": "a calculated one from the Alexandria database", "space_group": "R-3m", "cell": {"a": 8.232, "c": 24.303}, "sites": [["Cs", "3a", 0, 0, 0], ["Cs", "9e", 0.5, 0, 0], ["U", "9d", 0.5, 0, 0.5], ["Pu", "3b", 0, 0, 0.5], ["S", "6c", 0, 0, 0.2272], ["S", "18h", 0.164, 0.836, 0.1063]]}}, "values": {"formation_energy_eV_per_atom": -1.818, "energy_above_hull_meV_per_atom": 0, "cohesive_energy_eV_per_atom": 4.91, "band_gap_eV": 0.0, "states_at_fermi_level_per_eV_per_atom": 0.18, "unenhanced_sommerfeld_coefficient_mJ_per_K2_per_mol_of_atoms": 0.41, "density_g_per_cm3": 6.03, "volume_Å3_per_atom": 30.05, "magnetic_order": "ferromagnetic", "kind_of_order_is_decided_in_this_method": false, "net_moment_μB_per_formula_unit": 14.0, "band_gap_with_spin_orbit_eV": 0.0, "dimensions_of_bonding": 3, "is_polar": false, "nearest_neighbours_Å": {"U–S": 2.82, "Pu–S": 2.84, "Cs–S": 3.47}, "neighbours": {"Cs1": "6 S at 3.47 Å", "Cs2": "6 S (2 at 3.48 and 4 at 3.49 Å)", "U": "6 S (4 at 2.82 and 2 at 2.83 Å) [US₆ octahedron, angles 85 to 95°]", "Pu": "6 S at 2.84 Å [PuS₆ octahedron, angles 85 to 95°]", "S1": "3 U at 2.83 Å and 3 Cs at 3.48 Å", "S2": "2 U at 2.82 Å, 1 Pu at 2.84 Å and 3 Cs (1 at 3.47 and 2 at 3.49 Å)"}, "lowest_mixture_of_other_formulas": [{"formula": "CsUS2", "space_group": "P6_3/mmc", "share_of_atoms": 0.75, "formation_energy_eV_per_atom": -1.758, "structure_is_from": "Alexandria"}, {"formula": "CsPuS2", "space_group": "R-3m", "share_of_atoms": 0.25, "formation_energy_eV_per_atom": -1.953, "structure_is_by_analogy": true}], "energy_above_that_mixture_meV_per_atom": -11}, "notes_on_the_results": {"notes": ["Through its 6 S, U shares edges with 4 U and 2 Pu. Through its 6 S, Pu shares edges with 6 U. That count leaves out Cs.", "The magnetic order is undecided, since an order that lay near or below parallel spins in rougher runs has no final run on this structure.", "A distortion to a lower symmetry strains the crystal by up to 0.4%, which is averaged out in the structure that is given.", "It has no gap, as the valence and conduction bands overlap, by at least 0.31 eV. r²SCAN puts the filled 5f levels of uranium and plutonium too high and the empty ones too low, which can close a gap, and then makes its magnetic order unreliable.", "With spin–orbit coupling it has no gap, as the valence and conduction bands, of both spins together, overlap by at least 0.32 eV. Without it there is none, as they overlap by at least 0.31 eV. The two overlaps come from different k-points, so a change in them needn't all be the coupling's."]}, "run_times": {"relaxation_and_ground_state": ["The learned potential PET-OMat, first guess at the structure, which DFT may not use (16 atoms): 7 s on 4 vCPUs (AMD EPYC).", "r²SCAN+rVV10 single point (16 atoms, 25 k-points, spin-polarised): 15 min on 4 vCPUs (Intel Xeon).", "r²SCAN+rVV10 single point, 15 runs (spin-polarised): from 43 s (16 atoms, 100 k-points, light settings) to 22 min (32 atoms, 64 k-points, light settings) on 16 vCPUs, summing to 86 min.", "r²SCAN+rVV10 single point, 4 runs (spin-polarised): from 7.4 min (32 atoms, 256 k-points) to 51 min (16 atoms, 8×8×8 k-mesh) on 32 vCPUs, summing to 86 min.", "r²SCAN+rVV10 relaxation, 3 runs (spin-polarised): from 4.6 min (16 atoms, 108 k-points, 6 steps) to 6.0 min (16 atoms, 448 k-points, 5 steps) on 16 vCPUs (AMD EPYC), summing to 16 min.", "r²SCAN+rVV10 relaxation, 5 runs (spin-polarised): from 19 min (16 atoms, 108 k-points, 4 steps) to 44 min (16 atoms, 448 k-points, 2 steps) on 32 vCPUs, summing to 2.3 h.", "r²SCAN+rVV10 single point, with its SCF unconverged, 2 runs (16 atoms, spin-polarised): 2.1 min (100 k-points, light settings) and 15 min (8×8×8 k-mesh) on 16 vCPUs.", "r²SCAN+rVV10 relaxation, with its SCF unconverged, 3 runs (16 atoms, spin-polarised): from 3.5 min (108 k-points) to 7.8 min (448 k-points) on 16 vCPUs, summing to 17 min.", "r²SCAN+rVV10 single point with band energies, with its SCF unconverged, 8 runs (16 atoms, 448 k-points, spin-polarised): from 6.6 min (bands at 27 k-points) to 22 min (bands at 20 k-points) on 16 vCPUs, summing to 1.9 h.", "r²SCAN+rVV10 single point with band energies, 4 runs (16 atoms, 448 k-points, spin-polarised): from 20 min (bands at 27 k-points) to 43 min (bands at 139 k-points) on 32 vCPUs, summing to 2.3 h.", "r²SCAN+rVV10 single point with density of states (16 atoms, 36 k-points, 288-point k-mesh for the density of states, spin-polarised): 6.0 min on 16 vCPUs (Intel Xeon).", "r²SCAN+rVV10+SOC single point with density of states, with its SCF unconverged (16 atoms, 36 k-points, 288-point k-mesh for the density of states): 76 min on 16 vCPUs (AMD EPYC).", "r²SCAN+rVV10+SOC single point with density of states (16 atoms, 36 k-points, 288-point k-mesh for the density of states): 3.2 h on 32 vCPUs (Intel Xeon).", "r²SCAN+rVV10+SOC single point with band energies, with its SCF unconverged (16 atoms, 36 k-points, bands at 16 k-points): 66 min on 16 vCPUs (Intel Xeon).", "r²SCAN+rVV10+SOC single point with band energies (16 atoms, 36 k-points, bands at 16 k-points): 2.3 h on 16 vCPUs (Intel Xeon).", "Together these used 439 vCPU-hours."]}}